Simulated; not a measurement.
{"formula": "Ag3Sc(PO4)2", "space_group": "C2/m", "property": "refractive index and optical absorption", "method": {"name": "r²SCAN by independent particles, moved to HSE06's gap, without excitons, local fields, phonons or spin–orbit coupling", "program": "dft", "known_error": "In our tests on 54 crystals with direct gaps over 1.2 eV, it missed the refractive index measured below the gap by 3% on average, while Abbe numbers were about a quarter too high, and absorption near the edge was often only half the measured."}, "notes": ["The onsets share the error of HSE06's gap. In our tests on 80 compounds of Cu or Ag, HSE06 missed the measured gap by 0.35 eV on average, and was usually too narrow.", "The remaining notes are on the crystal's structure and ground state.", "r²SCAN puts Cu's and Ag's filled d levels too high, so such a compound's gap is typically 0.8 to 1.5 eV too narrow, and can close."], "values": {"refractive_index_at_long_wavelengths": 1.88, "electronic_permittivity": 3.52, "refractive_index_at_589_nm": 1.91, "refractive_index_at_589_nm_by_polarisation": {"at 24° from c": 1.88, "along b": 1.91, "at 17° from a": 1.93}, "birefringence_at_long_wavelengths": 0.044, "birefringence_at_589_nm": 0.05, "abbe_number": 36, "onset_of_direct_absorption_at_1_per_μm_eV": 4.05, "onset_above_band_gap_eV": 0.73, "onset_of_direct_absorption_at_10_per_μm_eV": 5.25, "direct_absorption_at_589_nm_per_μm": 0, "efficiency_of_an_ideal_solar_cell_0.5_μm_thick_by_direct_absorption_percent": 0.3}, "structure": {"cell": {"a": 8.801, "b": 5.48, "c": 7.385, "beta": 96.54}, "sites": [["Ag", "2a", 0, 0, 0], ["Ag", "4i", 0.3621, 0, 0.8425], ["Sc", "2c", 0, 0, 0.5], ["P", "4i", 0.3312, 0, 0.2879], ["O", "4i", 0.2209, 0, 0.4317], ["O", "4i", 0.2422, 0, 0.095], ["O", "8j", 0.0632, 0.2728, 0.6958]], "relaxed_in": "r²SCAN", "starting_structure": "a calculated one, made by putting other elements into a structure from the Materials Project or the Crystallography Open Database and relaxing it with the learned potential PET-OMat"}, "ground_state": {"method": "r²SCAN", "program": "dft", "energy_above_hull_meV_per_atom": 17, "magnetic_order": "none"}, "notes_on_the_results": {"notes": ["Every transition is moved up by 1.19 eV, which makes the least direct gap 3.43 eV, as in HSE06. The band gap in HSE06 is 3.31 eV, and without phonons nothing is absorbed between the two.", "The transition across r²SCAN's least direct gap, at Γ, is forbidden or nearly so: its Kane energy 2|p|²/m is under 0.01 eV. The first transition at that point whose mean Kane energy is 1 eV or more lies 2.73 eV higher.", "Direct absorption that is under 1 per μm, but can still matter in a thick piece, begins at the least direct gap of 3.43 eV.", "Some polarisation reaches 1 per μm at 3.96 eV, and at 4.16 eV all of them do, a spread of 0.20 eV. The first polarisation lies along b and the last at 23° from a, 90° apart.", "Up to 10 eV, the mean ε₂, smoothed, has peaks of 3.0 at 6.9 eV and 3.8 at 8.3 eV."]}, "run_times": {"this_property": ["HSE06 single point with band energies (14 atoms, 63 k-points, bands at 7 k-points): 21 s on 16 vCPUs (Intel Xeon).", "r²SCAN single point with independent-particle optics, 2 runs (14 atoms, 100 k-points): 19 s (1 k-point for the optics, 25 empty bands) and 3.7 min (45 empty bands) on 4 vCPUs (AMD EPYC).", "Together these used 22 vCPU-minutes."]}}